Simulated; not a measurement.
{"formula": "EuCr2As2", "space_group": "I4/mmm", "property": "altermagnetism and spin splitting", "method": {"name": "r²SCAN", "program": "dft", "known_error": "Its classing of a given order agreed with a second analysis for all 137 antiferromagnets in our tests, so it is as sure as the calculated order and structure."}, "notes": ["In the calculated order, Cr spins are opposed in all of the Cr–Cr pairs at 2.86 Å and in none at 4.05 Å. In the calculated order, Eu spins are parallel out to 5.72 Å, and opposed in all of the Eu–Eu pairs at 6.74 Å and in none at 8.09 Å. The real crystal's pattern can be another.", "The remaining notes are on the crystal's structure and ground state.", "r²SCAN puts Eu's filled 4f levels too high, which narrows the gap of a compound of divalent Eu or closes it, and its volume can be 5% too small.", "r²SCAN can give a metal moments that are too large, or that the real one lacks, and can choose the wrong order.", "r²SCAN's large moments on Cr made several metals' volumes over 5% too large in our tests."], "caution": "The crystal's structure or ground state is in some doubt; see the notes after the results.", "values": {"is_altermagnet": false, "largest_spin_moment_within_a_sphere_μB": 6.81}, "structure": {"cell": {"a": 4.045, "c": 12.203}, "sites": [["Eu", "2a", 0, 0, 0], ["Cr", "4d", 0, 0.5, 0.25], ["As", "4e", 0, 0, 0.3728]], "relaxed_in": "r²SCAN", "starting_structure": "a calculated one from the Materials Project"}, "ground_state": {"method": "r²SCAN", "program": "dft", "energy_above_hull_meV_per_atom": 0, "magnetic_order": "antiferromagnetic"}, "notes_on_the_results": {"notes": ["It isn't an altermagnet, since a translation takes one spin's atoms to the other's, which makes the two spins' bands the same at every k-point. None of the orders that were searched is one.", "The remaining notes are on the crystal's structure and ground state.", "In its magnetic order, a distortion shifts atoms by up to 0.01 Å, which is averaged out in the structure that is given."]}}